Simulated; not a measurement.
{"formula": "MnFe2O4", "space_group": "Fd-3m", "property": "the elastic constants, and the bulk, shear and Young's moduli", "method": {"name": "small strains, starting from the crystal as relaxed in r²SCAN", "program": "our DFT code", "run_in": "r²SCAN", "as_run": ["Our DFT code strained the relaxed crystal, in r²SCAN."], "in_general": "The cell is strained slightly along each independent direction, its atoms are relaxed, and the elastic constants are read from the stresses, in the ground state's own method and magnetic order. The moduli are Hill's means for a dense polycrystal at 0 K. They say how a perfect crystal gives at first, and nothing of when it yields or breaks. Our DFT code, VASP or ABINIT gives the forces and stresses, and our own scripts fit the constants to them. Outside our DFT code they also relax the atoms, and they correct VASP's stress for its cutoff.", "caveats": ["The ground state's runs didn't search the filling of the open d or f shell, so a state of lower energy, perhaps with a gap, may have been missed.", "It is calculated as a normal spinel, with all the Mn on the tetrahedral sites. Real samples are partly inverted."]}, "notes": ["Our DFT code strained the relaxed crystal, in r²SCAN."], "values": {"bulk_modulus_in_GPa": 171, "shear_modulus_in_GPa": 62, "Young's_modulus_in_GPa": 166}, "structure": {"origin_choice": 2, "cell": {"a": 8.459}, "sites": [["Mn", "8a", 0.125, 0.125, 0.125], ["Fe", "16d", 0.5, 0.5, 0.5], ["O", "32e", 0.2591, 0.2591, 0.2591]], "relaxed_in": "r²SCAN", "starting_structure": "a measured one from the Crystallography Open Database"}, "notes_on_the_results": {"notes": ["Elastic constants in GPa (atoms relaxed under strains of about 2%): C₁₁ = 226, C₁₂ = 144, C₄₄ = 81.6.", "A polycrystal, by Hill's mean: bulk modulus 171 GPa, shear modulus 62.0 GPa, Young's modulus 166 GPa, Poisson's ratio 0.34."]}, "run_times": {"this_calculation": ["Our DFT code, r²SCAN relaxation in a fixed cell for the elastic constants, 3 runs (14 atoms, 12×12×12 k-mesh, spin-polarised): from 19 s (1 step) to 4.0 min (5 steps) on 16 vCPUs (AMD EPYC), summing to 7.8 min."]}}